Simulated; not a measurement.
{"formula": "AgSeS2O8", "space_group": "C2/m", "property": "electric field gradients and quadrupole couplings", "method": {"name": "r²SCAN+rVV10", "program": "dft", "known_error": "In our tests on 74 crystals, none a known magnet or with a U, 83 quadrupole couplings lay typically 10% from the measured ones, but small ones can be far off, and in four salts with nearly degenerate d orbitals Fe's Mössbauer splittings were mostly 1.6 to 3 times too large."}, "notes": ["The gradients are for atoms at rest. Vzz is the tensor's principal value of largest size. A coupling is the size of eQVzz/h, for the isotope's tabulated quadrupole moment Q (Stone, IAEA, INDC(NDS)-0833, 2021). A site's number counts its element's sites in the structure's order.", "The gradients are those of the magnetic state, whose order, uneven filling of the orbitals or slight distortion can give a site a gradient or an asymmetry that the structure's symmetry forbids. Where it makes a site's atoms differ, the largest is given. An NQR line leaves out the hyperfine field of that order, which would split it.", "The remaining notes are on the crystal's structure and ground state.", "Where the moments lie on non-metals, the gap in r²SCAN+rVV10 can be far narrower than a hybrid functional's.", "r²SCAN+rVV10 can choose the wrong magnetic order, or give one to a crystal that really has none."], "caution": "The crystal's structure or ground state is in some doubt; see the notes after the results.", "values": {"sites": {"Ag": {"Vzz_1e21_V_per_m2": 4.42, "asymmetry": 0.24}, "Se": {"Vzz_1e21_V_per_m2": -58.7, "asymmetry": 0.18}, "S": {"Vzz_1e21_V_per_m2": -5.52, "asymmetry": 0.49, "isotope": "33S", "quadrupole_coupling_size_MHz": 9.26, "highest_NQR_line_MHz": 4.81}, "O1": {"Vzz_1e21_V_per_m2": 12.3, "asymmetry": 0.21, "Vzz_axis": "towards a neighbouring S", "isotope": "17O", "quadrupole_coupling_size_MHz": 7.61, "highest_NQR_line_MHz": 2.26}, "O2": {"Vzz_1e21_V_per_m2": 12.6, "asymmetry": 0.06, "Vzz_axis": "towards a neighbouring S", "isotope": "17O", "quadrupole_coupling_size_MHz": 7.82, "highest_NQR_line_MHz": 2.35}, "O3": {"Vzz_1e21_V_per_m2": 13.9, "asymmetry": 0.67, "Vzz_axis": "at 16° to its shortest bond (to S)", "isotope": "17O", "quadrupole_coupling_size_MHz": 8.59, "highest_NQR_line_MHz": 2.4}}}, "structure": {"cell": {"a": 8.766, "b": 5.104, "c": 7.324, "beta": 100.25}, "sites": [["Ag", "2a", 0, 0, 0], ["Se", "2c", 0, 0, 0.5], ["S", "4i", 0.3748, 0, 0.263], ["O", "4i", 0.2907, 0, 0.0751], ["O", "4i", 0.2886, 0, 0.4125], ["O", "8j", 0.0148, 0.2608, 0.7162]], "relaxed_in": "r²SCAN+rVV10", "starting_structure": "a calculated one from the Alexandria database"}, "ground_state": {"method": "r²SCAN+rVV10", "program": "dft", "energy_above_hull_meV_per_atom": 111, "magnetic_order": "antiferromagnetic"}, "notes_on_the_results": {"notes": ["By Löwdin's projections, O1's p orbital along the axis of Vzz holds 1.45 electrons, and the two across it 1.75 each on average; O2's p orbital along the axis of Vzz holds 1.45 electrons, and the two across it 1.76 each on average; O3's p orbital along the axis of Vzz holds 1.40 electrons, and the two across it 1.76 each on average. These counts move charge from anions to cations, so they compare only between sites with like neighbours, and to about 0.03 electron. In our tests such counts followed large changes of a gradient, but not always those of about 10%.", "The remaining notes are on the crystal's structure and ground state.", "The crystal's relaxation moved far from the starting structure.", "The crystal's strongest bonds, judged by their lengths, formed layers before its relaxation, and now form a three-dimensional network."]}, "run_times": {"this_property": ["r²SCAN+rVV10 single point with electric field gradients (24 atoms, 120 k-points, spin-polarised): 48 s on 16 vCPUs (AMD EPYC).", "r²SCAN+rVV10 single point (24 atoms, 120 k-points, spin-polarised): 67 s on 16 vCPUs (AMD EPYC).", "Together these used 31 vCPU-minutes."]}}